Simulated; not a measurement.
{"formula": "CaPt4Ge12", "space_group": "Im-3", "property": "relaxed structure and formation energy", "method": {"name": "r²SCAN", "program": "dft", "known_error": "On alloys and other crystals with few anions or none in our tests, it missed measured formation enthalpies by 0.05 eV per atom and volumes by 1.5% on average. Its competing phases and elements may have used any of our builds. Put on one zero, their energies agreed within 0.13 meV per atom in nine of ten, but about one magnetic run in fifty ended in another state."}, "notes": ["A learned potential took the relaxation's first steps, and DFT finished it. No distortion of lower symmetry was looked for, except any that an order of spins or orbitals brings, so the crystal may be unstable against one.", "The values with spin–orbit coupling rest on a further run, with no atom moved. All the others leave it out.", "The hull is built from a list of measured and predicted phases of these elements, in the same method. Most of those were relaxed by a learned potential and then loosely by DFT, which in a few left the potential's cell as it was.", "In our tests the cohesive energies of 22 transition metals missed by 0.4 eV per atom on average, and a compound carries its elements' errors in proportion.", "The states at the Fermi level are averaged over about 0.1 eV.", "The formation energy is relative to fcc Ca, fcc Pt and diamond Ge.", "Our list of phases has no other structure of this formula, so none was compared."], "structure": {"cell": {"a": 8.658}, "sites": [["Ca", "2a", 0, 0, 0], ["Pt", "8c", 0.25, 0.25, 0.25], ["Ge", "24g", 0, 0.1493, 0.3535]], "relaxed_in": "r²SCAN", "before_relaxation": {"source": "a calculated one from the Alexandria database", "space_group": "Im-3", "cell": {"a": 8.737}, "sites": [["Ca", "2a", 0, 0, 0], ["Pt", "8c", 0.25, 0.25, 0.25], ["Ge", "24g", 0, 0.1496, 0.3536]]}}, "values": {"formation_energy_eV_per_atom": -0.324, "energy_above_hull_meV_per_atom": 45, "cohesive_energy_eV_per_atom": 4.52, "band_gap_eV": 0.0, "states_at_fermi_level_per_eV_per_atom": 0.47, "unenhanced_sommerfeld_coefficient_mJ_per_K2_per_mol_of_atoms": 1.11, "density_g_per_cm3": 8.66, "volume_Å3_per_atom": 19.09, "magnetic_order": "none", "formation_energy_with_spin_orbit_eV_per_atom": -0.32, "band_gap_with_spin_orbit_eV": 0.0, "states_at_fermi_level_with_spin_orbit_per_eV_per_atom": 0.47, "dimensions_of_bonding": 3, "is_polar": false, "nearest_neighbours_Å": {"Pt–Ge": 2.5, "Ca–Ge": 3.32}, "neighbours": {"Ca": "12 Ge at 3.32 Å", "Pt": "6 Ge at 2.50 Å [octahedron, angles 82 to 98°]", "Ge": "2 Pt at 2.50 Å, 2 Ge at 2.54 and 2.59 Å and 1 Ca at 3.32 Å [4 more Ge at 3.29 Å]"}, "shortest_distances_of_other_pairs_Å": {"Ca–Pt": 3.75}, "lowest_mixture_of_other_formulas": [{"formula": "Ge", "share_of_atoms": 0.412}, {"formula": "Pt2Ge3", "space_group": "Pnma", "share_of_atoms": 0.294, "formation_energy_eV_per_atom": -0.408, "structure_is_from": "the Materials Project"}, {"formula": "CaPt2Ge2", "space_group": "P2_1/c", "share_of_atoms": 0.294, "formation_energy_eV_per_atom": -0.848, "structure_is_from": "OQMD"}], "energy_above_that_mixture_meV_per_atom": 45}, "notes_on_the_results": {"notes": ["The relaxed crystal is itself among the listed phases, one built by analogy with a form of BaPt₄Ge₁₂.", "No moments survive from a start with parallel spins."]}, "run_times": {"relaxation_and_ground_state": ["The learned potential PET-MAD, first guess at the structure, which DFT may not use (17 atoms): 9 s on 4 vCPUs (Intel Xeon).", "r²SCAN single point, 4 runs (17 atoms): from 11 s (3×3×3 k-mesh, spin-polarised) to 26 s (5×5×5 k-mesh, spin-polarised, light settings) on 4 vCPUs, summing to 65 s.", "r²SCAN relaxation (17 atoms, 5×5×5 k-mesh, 5 steps): 7 s on 16 vCPUs (AMD EPYC).", "r²SCAN single point with band energies (17 atoms, 6×6×6 k-mesh, bands at 59 k-points): 9 s on 16 vCPUs (AMD EPYC).", "r²SCAN single point with density of states (17 atoms, 4×4×4 k-mesh, 8×8×8 k-mesh for the density of states): 18 s on 16 vCPUs (Intel Xeon).", "r²SCAN+SOC single point with density of states (17 atoms, 4×4×4 k-mesh, 8×8×8 k-mesh for the density of states): 18 s on 16 vCPUs (AMD EPYC).", "Together these used 19 vCPU-minutes."]}}